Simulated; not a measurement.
{"formula": "La2NI3", "space_group": "C2/m", "property": "orbital make-up of the electronic states", "method": {"name": "r²SCAN+rVV10, with Löwdin's projections of the states", "program": "our DFT code", "known_error": "In our tests on 61 crystals, our DFT code and VASP agreed within 0.05 eV on a centre and 1 point on a share nine times in ten, but another choice of orbitals often changes a share by 10 to 60% of itself, and typically moves a centre by 0.1 eV, or by 0.3 for an early metal's d and 0.7 for a metal's p."}, "notes": ["Our DFT code projects the states on free atoms' orbitals, made orthogonal by Löwdin's method, and our own script averages over energy, so counts and shares are approximate.", "A shell's centre is the mean energy of the middle 80% of its filled states, over all its element's atoms, and its marks are the means around their 10% and 90% points. Its count includes its share of the bonds, so a formally empty shell has one too.", "What a shell has below the lowest energy that is counted, as in the 2s bands of N, O and F, is left out, so its count can be short.", "Energies are from the valence-band top, and states are counted down to −12 eV. A shell may have gaps between its marks, so its centre is a mean and needn't be a level. Weight in a distant band can pull a mark far out, and the centre too.", "The shares of the highest filled and the lowest empty state are means over any states that are degenerate with them. Those within 0.3 eV can differ, since a flatter band nearby can outweigh that state.", "The rest of the states lies in shells that aren't named, such as most elements' outer s, or in no orbital, as between the atoms. Most metals' empty p shells aren't projected on, so their neighbours' counts and shares take in part of that weight.", "The d shell of La is wide enough to take in part of the neighbours' states, so its weight in the filled states can be too high.", "The f shell of La is empty in the free atom, so its count is mixed in from other states, and its weight in the filled states depends much on the projection.", "r²SCAN puts the empty f levels of La too low, so their share of the lowest empty states can be too high.", "These states are calculated without spin–orbit coupling, which would split I 5p.", "The remaining notes are on the crystal's structure and ground state.", "The gap of a halide in r²SCAN+rVV10 is typically 25 to 35% too narrow, by our tests.", "With spin–orbit coupling a gap in r²SCAN+rVV10 is usually too narrow, so it needn't be nearer the real one than the gap without."], "caution": "The crystal's structure or ground state is in some doubt; see the notes after the results.", "values": {"filled_shells": {"La 5d": {"electrons_per_atom": 1.7, "centre_eV": -2.03, "lower_mark_eV": -8.9, "upper_mark_eV": -0.5}, "La 4f": {"electrons_per_atom": 0.2, "centre_eV": -0.77, "lower_mark_eV": -4.2, "upper_mark_eV": -0.1}, "N 2p": {"electrons_per_atom": 3.9, "centre_eV": -0.74, "lower_mark_eV": -1.7, "upper_mark_eV": -0.1}, "I 5p": {"electrons_per_atom": 5.2, "centre_eV": -1.65, "lower_mark_eV": -2.8, "upper_mark_eV": -0.4}}, "shares_within_0.3_eV_of_the_valence_band_top_percent": {"I 5p": 42, "N 2p": 41, "La 5d": 8, "La 4f": 5, "the rest": 3}, "shares_within_0.3_eV_of_the_conduction_band_bottom_percent": {"La 5d": 63, "I 5p": 15, "La 4f": 7, "N 2p": 2, "the rest": 13}, "shares_of_the_highest_filled_state_percent": {"N 2p": 70, "I 5p": 11, "La 4f": 8, "La 5d": 6, "the rest": 4}, "shares_of_the_lowest_empty_state_percent": {"La 5d": 65, "I 5p": 16, "La 4f": 4, "N 2p": 1, "the rest": 14}}, "structure": {"cell": {"a": 18.654, "b": 4.188, "c": 12.061, "beta": 120.65}, "sites": [["La", "4i", 0.0777, 0, 0.4548], ["La", "4i", 0.37, 0, 0.2221], ["N", "4i", 0.069, 0, 0.646], ["I", "4i", 0.1609, 0, 0.014], ["I", "4i", 0.2708, 0, 0.379], ["I", "4i", 0.4518, 0, 0.7718]], "relaxed_in": "r²SCAN+rVV10", "starting_structure": "a calculated one from the Open Quantum Materials Database"}, "ground_state": {"method": "r²SCAN+rVV10", "program": "our DFT code", "energy_above_hull_meV_per_atom": 55, "magnetic_order": "none"}, "notes_on_the_results": {"notes": ["The remaining notes are on the crystal's structure and ground state.", "The crystal lies 55 meV per atom above another structure of this formula, one built by analogy with a form of Gd₂NBr₃, in space group P-1."]}, "run_times": {"this_property": ["Our DFT code, r²SCAN+rVV10 single point with density of states (12 atoms, 7×7×7 k-mesh, 14×14×14 k-mesh for the density of states): 4.7 min on 16 vCPUs (Intel Xeon)."]}}